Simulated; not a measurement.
{"material": "amorphous SiO₂/largely crystalline HfO₂ with an oxide layer of 50% In and 50% Th", "family": "dipole layers between amorphous silica and largely crystalline hafnia", "design": {"dopant": "Th", "codopant": "In", "share": 50}, "added_cations_1e14_per_cm2": {"In": 3.63, "Th": 3.63}, "method": "Learned potentials made this structure. NEP89 quenched the two films, and PET-MAD relaxed them, and then, with every mass set to 25 u, melted the middle of the stack at 5000 K, held it at 3200 K for 4.5 ps, cooled it to 1400 K in 9 ps and then to 100 K, and relaxed it. r²SCAN at 500 eV (PAW, Γ point, dipole correction) then relaxed it for up to 12 steps, towards 0.12 eV/Å. Atoms tagged 0 stayed where the potentials put them, and those tagged 2 moved as one body. The undoped stacks' and crystalline oxides' values were calculated beforehand in the DFT code, with the same PAW files. A threshold shift is the vacuum step of a blank, which is the same stack with a layer of HfO₂, less this stack's.", "check_against_measurements": "This method missed its check: for six elements, differences between mean shifts were 0.32 V off, where 0.25 was allowed and predicting no change gives 0.44. That supports a large change's direction, and not its size. The other quantities are unchecked. No measured shift was compared for In. No measured shift was compared for Th.", "limits": "There is no silicon channel, gate metal or fixed charge, and the layer was put at the interface by hand. The potentials have no explicit long-range electrostatics. PET-MAD's energies favour large dipoles more than r²SCAN's do, so it probably exaggerates differences between layers. The slab's free faces can set its gap. The melt's height is fixed by an assumed volume for each oxide, which the added thickness mostly repeats.", "note": "This is one small glass. Its step scatters from glass to glass by 0.6 to 1.2 V, depending on the layer, so only the mean of many is a prediction. A state's shares are as the DFT code divides it among the atoms, and another division would give other shares.", "zero_of_the_shifts": "The blank only adds HfO₂ to HfO₂, which should shift nothing, yet its vacuum step lies 0.26 ± 0.05 V from that of the stack with no layer, for an unknown cause. So the zero of these shifts is unsure by about that much, and those from the blank were mostly more negative than the measured ones. This layer's mean shift is negative from the blank and positive from the stack with no layer, so the calculation doesn't show which way it moves a threshold.", "threshold_shift_of_all_cells_V": {"mean": -0.2, "standard_error": 0.065, "cells": 126, "mean_from_the_stack_with_no_layer": 0.063}, "r2SCAN": {"vacuum_step_hafnia_less_silica_eV": -1.738, "slab_gap_eV": 3.708, "highest_filled_state_shares": {"Si": 0.02, "O": 0.96, "Hf": 0.01, "In": 0.0, "Th": 0.0}, "lowest_empty_state_shares": {"Si": 0.03, "O": 0.54, "Hf": 0.08, "In": 0.33, "Th": 0.03}, "threshold_shift_V": 0.198, "largest_force_left_eV_per_angstrom": 0.074, "dopants": {"In": {"effective_coordination_number": 4.73, "oxygen_bond_angstrom": 2.139, "share_of_its_oxygens_on_Si": 0.37, "share_of_its_oxygens_on_Hf": 0.74}, "Th": {"effective_coordination_number": 6.1, "oxygen_bond_angstrom": 2.362, "share_of_its_oxygens_on_Si": 0.11, "share_of_its_oxygens_on_Hf": 0.83}}, "Si_O_Si_bridges": 41, "oxygens_on_one_Si": 14, "O_O_bonds": 0}, "structure_from_the_learned_potentials": {"cell_angstrom": [10.5, 10.5, 30.0], "elements": "Si O Si O O O O Si Si Si O Si Si O O O O O Si O O O Si Si O O Si O O Si Si O Si O O O O O Si O O Si O O O O O Si Si O O O O Si Si O O O O O O Si Si O O O O Si O Si O O O Hf Hf O Hf Hf O Hf Hf O O O O O O O O O Hf Hf Hf O O O O O O O Hf Hf Hf Hf O O O O Hf O O O Hf O O Hf O O O O O Hf O O O O O Hf O O O O Hf O Hf Hf Hf Hf O O O O O Hf O In O O O Th O O In O In Th Th O O O O In O O O Th", "tags": "1111100100001101100111010101011000010011100001010010110000011100101110112221112112112111112221111212111212121111121222121121221211121111121112211111111111111111111111", "positions_angstrom": [[6.422, 6.969, 9.898], [0.724, 9.057, 15.087], [2.16, 5.104, 11.718], [3.792, 1.614, 12.793], [7.327, 0.447, 10.231], [4.228, 0.771, 6.28], [3.615, 0.023, 8.635], [10.163, 6.347, 10.392], [8.544, 1.323, 6.396], [1.654, 8.799, 6.9], [7.317, 7.693, 6.377], [6.32, 3.353, 6.432], [7.465, 2.563, 13.822], [7.551, 3.319, 10.068], [10.498, 6.438, 8.821], [6.732, 6.245, 11.299], [9.244, 5.106, 10.832], [3.289, 8.769, 6.731], [4.272, 9.977, 7.25], [6.793, 8.516, 10.088], [9.97, 2.574, 10.844], [4.786, 4.058, 13.118], [1.027, 1.058, 6.111], [6.055, 3.231, 9.465], [3.034, 5.487, 8.297], [5.127, 2.649, 10.686], [7.544, 6.204, 7.02], [9.497, 7.72, 10.969], [8.376, 9.32, 8.26], [4.909, 2.667, 12.302], [8.728, 3.611, 11.129], [3.107, 3.1, 7.406], [0.102, 6.146, 7.241], [7.594, 2.522, 5.847], [7.888, 10.376, 5.98], [6.736, 9.336, 12.612], [9.104, 5.886, 6.713], [1.35, 9.315, 8.442], [1.071, 2.658, 10.512], [9.82, 10.239, 10.145], [1.07, 6.109, 11.124], [2.081, 4.222, 7.941], [1.308, 1.248, 7.717], [0.946, 4.78, 6.934], [2.177, 1.953, 5.333], [6.253, 1.845, 12.948], [8.712, 1.345, 8.04], [6.455, 9.774, 11.004], [7.343, 9.203, 6.98], [6.665, 4.953, 6.44], [4.932, 10.21, 11.2], [1.139, 9.95, 5.853], [9.45, 9.746, 12.709], [4.13, 5.61, 9.456], [8.544, 0.18, 9.164], [5.803, 9.532, 7.372], [6.145, 2.661, 7.91], [0.892, 7.412, 6.592], [7.179, 6.339, 8.599], [9.707, 4.276, 15.629], [1.325, 3.66, 9.259], [10.189, 9.188, 11.367], [2.012, 0.276, 8.828], [4.918, 3.121, 5.595], [3.507, 5.179, 10.865], [10.025, 1.533, 5.751], [1.728, 1.185, 10.192], [9.174, 5.87, 15.524], [5.357, 4.636, 9.157], [3.613, 2.255, 6.106], [4.816, 7.055, 9.54], [10.357, 6.643, 16.423], [2.053, 9.689, 22.818], [9.059, 8.017, 23.948], [0.32, 5.581, 22.34], [2.502, 5.851, 13.132], [9.067, 2.683, 21.708], [7.328, 5.76, 18.324], [9.069, 4.591, 22.845], [0.305, 5.737, 18.305], [5.524, 7.868, 20.156], [7.31, 6.772, 24.076], [5.588, 7.016, 18.239], [7.369, 1.153, 21.574], [5.558, 1.625, 23.522], [3.838, 6.505, 20.428], [9.022, 9.938, 18.957], [2.901, 6.907, 15.291], [5.734, 9.708, 18.927], [1.206, 8.868, 11.826], [3.8, 0.29, 23.355], [7.302, 0.289, 23.367], [5.557, 8.026, 23.942], [0.498, 9.071, 20.341], [3.798, 3.672, 21.285], [9.102, 7.315, 18.557], [0.332, 3.663, 21.259], [3.812, 9.212, 24.658], [1.607, 4.563, 17.485], [9.06, 1.621, 23.538], [0.225, 0.727, 19.288], [3.949, 0.55, 19.581], [3.614, 6.826, 17.113], [3.82, 5.584, 22.338], [1.076, 10.011, 17.762], [2.059, 1.625, 23.52], [7.309, 9.016, 20.651], [2.048, 7.118, 22.141], [9.717, 10.437, 14.505], [3.827, 1.169, 21.584], [8.897, 1.912, 19.65], [5.221, 0.423, 15.244], [2.063, 2.637, 21.697], [5.57, 4.598, 22.835], [2.103, 1.504, 19.772], [0.299, 0.287, 23.365], [5.55, 7.118, 22.136], [3.81, 6.77, 24.079], [6.563, 3.952, 17.981], [0.305, 9.207, 24.667], [3.984, 0.948, 17.63], [7.307, 0.444, 19.652], [7.299, 9.21, 24.667], [8.964, 6.544, 14.072], [2.069, 4.595, 22.837], [0.31, 6.766, 24.085], [7.311, 3.689, 21.311], [7.325, 5.582, 22.338], [0.193, 1.127, 21.491], [3.669, 9.102, 20.2], [4.471, 5.087, 16.224], [5.559, 9.69, 22.806], [4.288, 5.647, 14.27], [0.685, 1.218, 15.074], [4.801, 10.458, 13.181], [9.137, 8.216, 20.331], [5.558, 2.708, 21.748], [2.056, 8.021, 23.947], [0.039, 2.017, 17.652], [0.441, 6.299, 20.332], [3.018, 2.458, 15.716], [9.063, 7.114, 22.14], [9.053, 9.685, 22.821], [2.106, 7.805, 20.244], [6.802, 3.234, 15.167], [10.085, 8.676, 17.084], [1.697, 3.534, 11.777], [1.987, 7.158, 18.301], [8.47, 1.514, 14.512], [5.016, 2.776, 16.585], [5.584, 1.735, 19.85], [5.627, 7.0, 14.114], [7.346, 7.25, 12.974], [8.218, 3.478, 12.684], [1.835, 7.95, 13.6], [2.549, 0.031, 15.926], [6.192, 9.575, 16.679], [7.803, 6.031, 16.397], [3.278, 9.468, 13.928], [6.992, 1.077, 17.544], [4.062, 8.745, 16.799], [1.089, 3.12, 16.087], [7.177, 6.353, 20.326], [8.532, 9.498, 15.915], [9.114, 4.648, 18.489], [8.512, 2.813, 17.222]]}, "structure_after_r2SCAN": {"cell_angstrom": [10.5, 10.5, 30.0], "elements": "Si O Si O O O O Si Si Si O Si Si O O O O O Si O O O Si Si O O Si O O Si Si O Si O O O O O Si O O Si O O O O O Si Si O O O O Si Si O O O O O O Si Si O O O O Si O Si O O O Hf Hf O Hf Hf O Hf Hf O O O O O O O O O Hf Hf Hf O O O O O O O Hf Hf Hf Hf O O O O Hf O O O Hf O O Hf O O O O O Hf O O O O O Hf O O O O Hf O Hf Hf Hf Hf O O O O O Hf O In O O O Th O O In O In Th Th O O O O In O O O Th", "tags": "1111100100001101100111010101011000010011100001010010110000011100101110112221112112112111112221111212111212121111121222121121221211121111121112211111111111111111111111", "positions_angstrom": [[6.405, 6.956, 9.884], [0.704, 9.037, 14.867], [2.127, 5.048, 11.682], [3.75, 1.607, 12.666], [7.336, 0.45, 10.216], [4.228, 0.771, 6.28], [3.615, 0.023, 8.635], [10.131, 6.318, 10.37], [8.544, 1.323, 6.396], [1.654, 8.799, 6.9], [7.317, 7.693, 6.377], [6.32, 3.353, 6.432], [7.432, 2.536, 13.671], [7.518, 3.283, 10.035], [10.498, 6.438, 8.821], [6.678, 6.227, 11.288], [9.189, 5.086, 10.74], [3.289, 8.769, 6.731], [4.272, 9.977, 7.25], [6.83, 8.49, 10.07], [9.95, 2.553, 10.778], [4.791, 4.054, 13.015], [1.027, 1.058, 6.111], [6.029, 3.24, 9.435], [3.034, 5.487, 8.297], [5.051, 2.637, 10.588], [7.544, 6.204, 7.02], [9.451, 7.693, 10.908], [8.376, 9.32, 8.26], [4.87, 2.661, 12.202], [8.713, 3.591, 11.055], [3.107, 3.1, 7.406], [0.102, 6.146, 7.241], [7.594, 2.522, 5.847], [7.888, 10.376, 5.98], [6.685, 9.377, 12.545], [9.104, 5.886, 6.713], [1.35, 9.315, 8.442], [1.055, 2.632, 10.485], [9.843, 10.244, 10.081], [1.012, 6.059, 11.144], [2.081, 4.222, 7.941], [1.308, 1.248, 7.717], [0.946, 4.78, 6.934], [2.177, 1.953, 5.333], [6.231, 1.84, 12.788], [8.712, 1.345, 8.04], [6.449, 9.769, 10.928], [7.343, 9.203, 6.98], [6.665, 4.953, 6.44], [4.913, 10.175, 11.019], [1.139, 9.95, 5.853], [9.37, 9.693, 12.562], [4.126, 5.621, 9.446], [8.544, 0.18, 9.164], [5.803, 9.532, 7.372], [6.145, 2.661, 7.91], [0.892, 7.412, 6.592], [7.179, 6.339, 8.599], [9.768, 4.208, 15.254], [1.329, 3.654, 9.255], [10.172, 9.151, 11.257], [2.012, 0.276, 8.828], [4.918, 3.121, 5.595], [3.471, 5.158, 10.828], [10.025, 1.533, 5.751], [1.718, 1.166, 10.191], [9.274, 5.802, 15.188], [5.369, 4.667, 9.148], [3.613, 2.255, 6.106], [4.798, 7.072, 9.538], [10.455, 6.542, 16.102], [2.074, 9.703, 22.433], [9.08, 8.031, 23.563], [0.341, 5.595, 21.955], [2.492, 5.774, 13.09], [9.085, 2.704, 21.331], [7.392, 5.776, 17.967], [9.09, 4.605, 22.461], [0.379, 5.673, 17.985], [5.553, 7.899, 19.798], [7.331, 6.786, 23.691], [5.71, 7.106, 17.851], [7.366, 1.194, 21.204], [5.578, 1.639, 23.138], [3.87, 6.515, 20.003], [9.04, 9.957, 18.671], [2.977, 6.952, 15.095], [5.73, 9.739, 18.616], [1.183, 8.844, 11.701], [3.821, 0.304, 22.97], [7.322, 0.303, 22.982], [5.578, 8.04, 23.557], [0.509, 9.079, 20.027], [3.816, 3.7, 20.889], [9.114, 7.32, 18.197], [0.35, 3.683, 20.874], [3.833, 9.226, 24.273], [1.641, 4.436, 17.26], [9.081, 1.635, 23.154], [0.245, 0.741, 18.932], [3.968, 0.55, 19.25], [3.679, 6.888, 16.902], [3.841, 5.598, 21.954], [1.104, 9.97, 17.48], [2.08, 1.639, 23.136], [7.315, 9.035, 20.32], [2.069, 7.132, 21.757], [9.709, 10.44, 14.304], [3.852, 1.206, 21.217], [8.905, 1.941, 19.287], [5.188, 0.387, 14.999], [2.083, 2.657, 21.314], [5.591, 4.612, 22.45], [2.116, 1.524, 19.433], [0.32, 0.301, 22.98], [5.571, 7.131, 21.751], [3.83, 6.784, 23.694], [6.602, 3.978, 17.694], [0.326, 9.221, 24.282], [3.921, 0.983, 17.331], [7.322, 0.462, 19.3], [7.32, 9.224, 24.282], [9.116, 6.529, 13.758], [2.09, 4.609, 22.452], [0.331, 6.78, 23.7], [7.331, 3.717, 20.928], [7.346, 5.596, 21.953], [0.201, 1.15, 21.119], [3.68, 9.107, 19.871], [4.499, 5.118, 16.03], [5.58, 9.704, 22.421], [4.365, 5.704, 14.108], [0.711, 1.207, 14.718], [4.726, 10.424, 12.985], [9.141, 8.235, 19.97], [5.58, 2.73, 21.367], [2.077, 8.035, 23.562], [0.06, 1.958, 17.276], [0.472, 6.308, 19.976], [3.031, 2.477, 15.4], [9.083, 7.128, 21.755], [9.074, 9.699, 22.436], [2.101, 7.839, 19.88], [6.788, 3.24, 14.992], [10.162, 8.586, 16.765], [1.67, 3.485, 11.764], [1.966, 7.173, 17.948], [8.418, 1.477, 14.378], [4.967, 2.818, 16.384], [5.58, 1.775, 19.466], [5.723, 7.077, 14.059], [7.422, 7.32, 12.852], [8.226, 3.476, 12.607], [1.787, 7.869, 13.441], [2.542, 0.05, 15.658], [6.22, 9.532, 16.36], [7.888, 5.945, 16.03], [3.229, 9.406, 13.707], [7.029, 1.052, 17.229], [4.056, 8.804, 16.576], [1.1, 3.113, 15.722], [7.212, 6.38, 19.962], [8.552, 9.428, 15.675], [9.156, 4.645, 18.15], [8.512, 2.804, 16.917]]}, "run_times": ["melt and quench of 2 cells with the learned potential PET-MAD, 64 runs (166 atoms): 2,127 to 7,478 s each on 4 vCPUs (AMD EPYC, Intel Xeon).", "r²SCAN relaxation, 128 runs (166 atoms): 109 to 1,569 s each on 16 vCPUs (AMD EPYC, Intel Xeon).", "HSE06 single point, 4 runs (166 atoms): 486 to 1,029 s each on 16 vCPUs (AMD EPYC, Intel Xeon)."]}